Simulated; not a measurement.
{"property": "adsorption energy", "adsorbate": "SiH3(NEt2)", "adsorbate_name": "(diethylamino)silane", "adsorbate_formula": "C4H13NSi", "surface": "bare monoclinic ZrO₂(-111)", "series": ["Adsorption of the monoaminosilanes on bare monoclinic ZrO₂(-111), changing the amino group", "Adsorption of SiH3(NEt2) on bare oxides, changing the oxide"], "definition": "The energy of the slab with one adsorbate, less those of the relaxed clean slab and the free adsorbate, so that a negative one means binding. It has no zero-point, thermal or spin–orbit term.", "method": "Plane-wave PAW DFT, with a dipole correction and Gaussian smearing of 0.01 eV, extrapolated to none. r²SCAN+rVV10 relaxed the slabs at a cutoff of 570 eV with the Γ point. rev-vdW-DF2, RPBE-D3, HSE06-D3 and ωB97M-V are self-consistent single points on those structures, at 510 eV (570 for ωB97M-V). D3 is the dftd3 library's, with zero damping for RPBE and Becke–Johnson damping for HSE06. The free adsorbate is in a box, at Γ, relaxed from a conformer that the learned potential OrbMol chose. The DFT code's cutoffs are the middle of a smooth edge, and its single points have its search for lower electronic states. The slab's runs have no spin, and that with the adsorbate was tested for a magnetic state.", "slab": "The slab was cut from the bulk crystal, with 3 trilayers, of which the lowest is held. Its back is bare and relaxed. Its cell has 72 O and 36 Zr, and one adsorbate on one side, which is 0.75 per nm².", "search": "The learned potential PET-MAD with D3 and another learned potential proposed poses from 240 starts and 48 further moves. DFT took a few steps in 10 trials, and went on to relax 5. The search was for the whole molecule, and didn't look for its reactions, whose products may lie much lower. Starts were put in contact, so a barrier may lie between the gas and a structure here.", "known_errors": "Against 25 measured energies of small molecules on bare MgO, TiO₂ and ZnO, r²SCAN+rVV10 passed our check. It missed them by 0.12 eV on average (20% of their mean), always binding too strongly, and changes between like cases by 0.08 eV (23%). The other methods' errors in the energies were 9% in rev-vdW-DF2, 17% in RPBE-D3, 24% in HSE06-D3 and 19% in ωB97M-V. None of those adsorbates had Si, so this case counts as unchecked. In 76 adsorptions of molecules on silicon and, less often, its oxide and nitride, mostly weak ones, the mean differences from our values corrected to CCSD(T) were 8% (0.05 eV) for r²SCAN+rVV10, 10% for rev-vdW-DF2, 12% for ωB97M-V, 15% for RPBE-D3 and 17% for HSE06-D3. In 70 random cases, two searches that were at least as thorough as this one differed by over 0.05 eV in five (by up to 1.2 eV, or about 50%), and in a sixth only one of them found a minimum with the molecule whole. So a lower structure is missed in a few per cent or more. In 25 cases, 1.3 to 2 times the area moved the energy by 0.02 eV on average (1%), and 0.19 at most. In 27 cases on nine crystalline faces, a slab half as thick again moved it by 0.01 eV on average (1%) and 0.08 at most, but on rutile TiO₂(110) the thickness moved it by up to 0.3 eV (12%).", "adsorption_energy_eV": {"r²SCAN+rVV10": -1.77, "rev-vdW-DF2": -1.38, "RPBE-D3": -1.31, "HSE06-D3": -1.98, "ωB97M-V": -1.89}, "agreement": "The 5 functionals agree on the sign. They span 0.67 eV, or 38% of r²SCAN+rVV10's value.", "log10_of_the_desorption_rate_per_s": {"about": "Only an estimate, which takes the binding energy for the barrier. Its prefactor of 1e16 per second is assumed, and could be off by two or three powers of ten. Each 0.1 eV of error in the energy is about another, and r²SCAN+rVV10 mostly binds too strongly, so the true rate is probably higher, and may lie outside the range. A reaction may come first.", "150 °C": {"r²SCAN+rVV10": -5, "range_over_the_functionals": [-8, 0]}, "300 °C": {"r²SCAN+rVV10": 0, "range_over_the_functionals": [-1, 4]}}, "in_r²SCAN+rVV10": {"geometry": {"about": "A bond here is a distance within 0.4 Å of the sum of two covalent radii, or 0.3 Å with H.", "binding": "Its Si is bonded to 1 O of the surface; 1 of its H is bonded to 1 Zr of the surface; its N is bonded to 1 Zr of the surface.", "bonds_to_the_surface": {"adsorbate Si (which had bonds to 3 H and 1 N) to surface O (which had bonds to 2 Zr)": {"ang": [1.68], "bond_index_ICOBI": [0.69]}, "adsorbate H (which had bonds to 1 Si) to surface Zr (which had bonds to 6 O)": {"ang": [2.08], "bond_index_ICOBI": [0.32]}, "adsorbate N (which had bonds to 2 C and 1 Si) to surface Zr (which had bonds to 6 O)": {"ang": [2.56], "bond_index_ICOBI": [0.35]}}, "height_of_its_lowest_N_over_the_outermost_O_ang": 1.17, "its_most_changed_bonds_free_and_adsorbed_ang": {"Si–H": [[1.496, 1.722], [1.484, 1.517], [1.484, 1.492]], "Si–N": [[1.716, 1.868]], "C–N": [[1.46, 1.493], [1.459, 1.49]]}, "angles_free_and_adsorbed_deg": {"at its bonded N": [[116.2, 119.2, 119.9], [108.5, 109.5, 114.1]]}, "largest_move_in_the_slab_but_for_H_ang": {"O": 0.36}, "shortest_distance_to_its_periodic_images_ang": 6.94}, "parts_of_the_energy_eV": {"straining_the_slab": 1.17, "straining_the_adsorbate": 2.32, "joining_the_two_in_those_shapes": -5.26}, "rVV10's_term_within_the_whole_eV": -0.64, "bader_charges_e": {"net_on_the_adsorbate's_atoms": 0.2, "at_its_closest_bonds_before_and_after": {"adsorbate Si (which had bonds to 3 H and 1 N)": [2.9, 3.0], "surface O (which had bonds to 2 Zr)": [-1.21, -1.51], "adsorbate H (which had bonds to 1 Si)": [-0.72, -0.65], "adsorbate N (which had bonds to 2 C and 1 Si)": [-1.54, -1.43]}}, "dipole_of_the_free_adsorbate_debye": 1.23, "shift_of_the_vacuum_level_on_adsorption_eV": -0.25, "other_relaxed_structures": [{"binding": "Its N is bonded to 1 Zr of the surface; its Si is bonded to 1 O of the surface; 1 of its H is bonded to 1 Zr of the surface.", "closest_bonds": ["adsorbate N (which had bonds to 2 C and 1 Si) to surface Zr (which had bonds to 6 O), 2.38 Å", "adsorbate Si (which had bonds to 3 H and 1 N) to surface O (which had bonds to 2 Zr), 1.71 Å"], "energy_from_the_same_zero_eV": -1.68}, {"binding": "Its Si is bonded to 2 O of the surface; 1 of its H is bonded to 1 Zr of the surface. It has rearranged. Within the adsorbate 1 Si–H bond opened and 1 N–H bond formed.", "energy_from_the_same_zero_eV": 0.4}], "structure": {"about": "In Å, from the slab's nearest atom, with z along the outward normal.", "cell_ang": [[11.97, 0.0, 0.0], [-4.981, 11.115, 0.0], [0.0, 0.0, 30.0]], "adsorbate": ["Si 0.37 1.02 1.28", "H -1.28 1.46 1.03", "H -0.03 0.62 2.66", "H 1.84 0.66 1.30", "C 2.48 4.52 2.00", "C 2.00 3.09 2.04", "N 0.82 2.83 1.15", "C -0.28 3.77 1.51", "C -0.71 3.75 2.97", "H 3.46 4.60 2.48", "H 1.81 5.22 2.51", "H 2.57 4.90 0.98", "H 2.80 2.43 1.70", "H 1.77 2.80 3.07", "H -1.16 3.43 0.95", "H -0.01 4.78 1.21", "H 0.06 4.14 3.63", "H -1.60 4.38 3.08", "H -0.98 2.74 3.29"], "nearest_atoms_of_the_slab": ["O 0.00 0.00 0.00", "Zr -1.79 0.90 -0.91", "O -2.90 2.79 -0.50", "O 3.47 6.50 -0.50", "O 3.46 2.63 -0.60", "Zr -1.69 4.30 -1.23", "O 0.34 4.86 -1.20", "O -0.52 2.46 -1.29", "Zr 1.48 3.05 -1.31", "O 2.80 -1.01 -0.53", "Zr 4.60 4.56 -0.93", "O 0.49 7.34 -0.02", "O 2.70 4.62 -2.12", "Zr 1.59 6.53 -1.48", "Zr 3.98 0.60 -1.17", "O 1.92 1.05 -1.95", "O -2.28 6.39 -0.57", "O -2.94 -1.04 -0.53", "Zr 0.99 -0.95 -1.59", "O 6.13 3.69 -0.02", "O -0.82 -0.09 -2.46"]}}, "orbital_levels_from_the_vacuum_eV": {"about": "A thin slab's edges differ from a thick crystal's, and may be those of either face. An empty level within 1.2 eV of the vacuum is left out.", "r²SCAN+rVV10": {"clean_slab_over_the_whole_zone": {"highest_filled": -6.85, "lowest_empty": -2.74}, "free_adsorbate": {"highest_filled": -5.28}, "with_the_adsorbate_on_the_mesh": {"highest_filled": -6.06, "lowest_empty": -2.46, "shares_of_those_on_the_adsorbate": [0.78, 0.01]}}, "HSE06": {"clean_slab_over_the_whole_zone": {"highest_filled": -7.54, "lowest_empty": -2.34}, "free_adsorbate": {"highest_filled": -5.97}, "with_the_adsorbate_on_the_mesh": {"highest_filled": -6.58, "lowest_empty": -2.07, "shares_of_those_on_the_adsorbate": [0.79, 0.01]}}}, "runs_below": "They are those on the slab with its adsorbate, and any that ran out of memory. The references' had like inputs, and are left out with their warnings. The first steps were stopped after six on purpose, which the DFT code can call a failure.", "run_times": ["relaxations with a learned potential, and not DFT (127 atoms): 44 s on one shared H100.", "search for poses with the learned potential PET-MAD-S 1.6.0 and D3 (127 atoms): 1,535 s on 16 vCPUs (AMD EPYC).", "r²SCAN+rVV10 first steps from several poses in the DFT code, 3 runs (127 atoms): 253 to 1,662 s each on 8 vCPUs (AMD EPYC, Intel Xeon).", "r²SCAN+rVV10 relaxation, 5 runs (127 atoms): 195 to 3,020 s each on 8 vCPUs (AMD EPYC, Intel Xeon).", "r²SCAN+rVV10 single point (127 atoms): 510 s on 8 vCPUs (Intel Xeon).", "run in the DFT code that needed more memory, 3 runs: 212 to 825 s each on 8 vCPUs (AMD EPYC, Intel Xeon).", "r²SCAN+rVV10 single point, 2 runs (127 atoms): 141 to 523 s each on 16 vCPUs (AMD EPYC, Intel Xeon).", "rev-vdW-DF2 and RPBE single points (127 atoms): 118 s on 8 vCPUs (Intel Xeon).", "HSE06 single point (127 atoms): 605 s on 8 vCPUs (Intel Xeon).", "ωB97M-V single point (127 atoms): 1,485 s on 16 vCPUs (Intel Xeon)."]}